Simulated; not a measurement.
{"material": "AlN with Li on 8.33% of the cation sites and P on 8.33% of the cation sites, stress-free", "series": ["AlN with 4 Li on cation sites and 4 X on cation sites, in a cell of 48 formula units, stress-free: the element X changes", "AlN with n Li on cation sites and n P on cation sites, in a cell of 48 formula units, stress-free: the number n changes"], "method": "Plane-wave PAW DFT in our DFT code, with static nuclei, in a neutral periodic cell of 48 formula units, Al40Li4P4N48. Structures were searched with the learned potential PET-MAD, which also proposed the steps, and relaxed on r²SCAN+rVV10's forces at the k-point (¼, ¼, ¼). Values in r²SCAN, PBEsol and LDA are each relaxed again in that functional, on its own lattice, and HSE06's are single points on the r²SCAN+rVV10 structures. Energies, gaps and charges are taken on four k-points that include Γ, after a search for lower electronic states, which also tries spin in the main method, and in the others if the gap is narrow. A gap is between the last filled and the first empty level there, a defect's included. The smooth cutoff is centred at 570 eV, or 510 eV in HSE06. The cell's size and c/a are free, and it keeps its hexagonal or cubic shape. The cations are in one fixed quasi-random arrangement. Coordinations are Hoppe's effective ones, with their weighted bond lengths. The layered structure is the wurtzite's own cell, relaxed with each column's mean buckling held at zero, so it needn't be a minimum. Rock salt and zinc blende have a quasi-random arrangement of their own. Two cells' levels are lined up by the mean electrostatic potential at their N atoms. There is no vibrational, surface or interface energy.", "known_errors": ["The checks against measurements give mean differences, for r²SCAN+rVV10 unless another method is named. Our marks were set beforehand. A value's is in brackets, and changes between compositions or stresses have to be within 50% of their size, with 80% going the right way.", "The lattice constant a, against AlScN and GaScN films: 0.8% off on 13 values (mark 1%); the changes are 31% off; 9 of 9 go the right way. This met our marks.", "The ratio c/a, against AlScN, AlBN, GaScN and ZnMgO films: 0.9% off on 20 values (mark 1.5%); the changes are 33% off; 12 of 12 go the right way. This met our marks.", "The HSE06 gap, against AlScN, AlBN, AlYN and ZnMgO films: 12% off on 13 values (mark 10%); the changes are 39% off; 7 of 8 go the right way. This missed our marks.", "The dopant's share past which rock salt is lower than wurtzite, against where it first appears in films: 33% off on 4 values (mark 25%). This missed our marks. It's 49% against 35 to 40% in AlScN, 37% against 58% in ZnMgO, and 19% against 30% in AlCrN.", "Other dopants weren't checked, nor the effects of vacancies or strain.", "VASP's r²SCAN+rVV10 differs by 1% on 7 energies (of 339 meV per formula unit on average).", "In undoped crystals, on 33 energies (of 350 meV per formula unit on average), the differences from the RPA are 3% for r²SCAN+rVV10, 5% for r²SCAN, 9% for PBEsol, 6% for LDA and 4% for HSE06.", "A doped cell's stress-free phases are searched twice, the second time harder. So a lower form may remain.", "Another quasi-random arrangement of the dopants changed 36 energies between phases by 5% on average, and 27 meV per formula unit at most."], "energy_over_the_wurtzite_phase_meV_per_formula_unit": {"layered hexagonal (held flat)": {"r²SCAN+rVV10": 155.6, "r²SCAN": 165.9, "PBEsol": 119.9, "LDA": 112.9, "HSE06": 152.2, "methods_agree_on_the_sign": "yes"}, "rock salt": {"r²SCAN+rVV10": 221.9, "r²SCAN": 263.1, "PBEsol": 127.6, "LDA": 107.8, "HSE06": 215.3, "methods_agree_on_the_sign": "yes"}, "zinc blende": {"r²SCAN+rVV10": -37.5, "r²SCAN": -36.8, "PBEsol": -35.3, "LDA": -36.9, "HSE06": -33.0, "methods_agree_on_the_sign": "yes"}}, "lowest_of_these": {"r²SCAN+rVV10": "zinc blende", "r²SCAN": "zinc blende", "PBEsol": "zinc blende", "LDA": "zinc blende", "HSE06": "zinc blende"}, "changes": {"from": "AlN, stress-free", "the layered hexagonal (held flat) phase's energy over the wurtzite phase's, in meV per formula unit": {"r²SCAN+rVV10": -61.8, "r²SCAN": -61.5, "PBEsol": -64.8, "LDA": -68.3, "HSE06": -63.7, "methods_agree_on_the_sign": "yes"}, "the rock salt phase's energy over the wurtzite phase's, in meV per formula unit": {"r²SCAN+rVV10": -79.0, "r²SCAN": -79.1, "PBEsol": -81.1, "LDA": -86.2, "HSE06": -75.1, "methods_agree_on_the_sign": "yes"}, "the zinc blende phase's energy over the wurtzite phase's, in meV per formula unit": {"r²SCAN+rVV10": -85.4, "r²SCAN": -85.1, "PBEsol": -79.8, "LDA": -82.0, "HSE06": -85.3, "methods_agree_on_the_sign": "yes"}, "the wurtzite phase's gap, in eV": {"r²SCAN+rVV10": -3.01, "r²SCAN": -3.01, "PBEsol": -2.71, "LDA": -2.94, "HSE06": -2.92, "methods_agree_on_the_sign": "yes"}, "the wurtzite phase's last filled and first empty levels, in eV": {"HSE06": [1.41, -1.51]}}, "phases": {"wurtzite": {"search": "PET-MAD relaxed 51 starts, of which 51 kept this phase, and r²SCAN+rVV10 refined 2.", "r²SCAN+rVV10": {"a_A": 3.1, "c_A": 4.953, "c_over_a": 1.597, "mean_u": 0.3854, "least_and_most_buckling_of_a_column_A": [0.13, 0.7], "volume_per_cation_site_A3": 20.62, "by_element": {"Al": {"coordination": 3.8, "bond_A": 1.873, "bader_charge_e": 2.5}, "Li": {"coordination": 3.7, "bond_A": 1.996, "bader_charge_e": 0.87}, "P": {"coordination": 3.8, "bond_A": 1.683, "bader_charge_e": 3.43}, "N": {"coordination": 3.6, "bond_A": 1.847, "bader_charge_e": -2.44}}}, "r²SCAN": {"a_A": 3.104, "c_A": 4.963}, "PBEsol": {"a_A": 3.11, "c_A": 4.96}, "LDA": {"a_A": 3.085, "c_A": 4.917}, "gap_eV": {"r²SCAN+rVV10": 1.88, "r²SCAN": 1.89, "PBEsol": 1.4, "LDA": 1.48, "HSE06": 2.71}}, "layered hexagonal (held flat)": {"r²SCAN+rVV10": {"a_A": 3.285, "c_A": 4.11, "c_over_a": 1.251, "mean_u": 0.5, "least_and_most_buckling_of_a_column_A": [0.0, 0.0], "volume_per_cation_site_A3": 19.21, "by_element": {"Al": {"coordination": 4.5, "bond_A": 1.931, "bader_charge_e": 2.52}, "Li": {"coordination": 4.7, "bond_A": 2.045, "bader_charge_e": 0.87}, "P": {"coordination": 4.4, "bond_A": 1.743, "bader_charge_e": 3.36}, "N": {"coordination": 4.3, "bond_A": 1.909, "bader_charge_e": -2.46}}}, "r²SCAN": {"a_A": 3.289, "c_A": 4.115}, "PBEsol": {"a_A": 3.299, "c_A": 4.112}, "LDA": {"a_A": 3.272, "c_A": 4.076}, "gap_eV": {"r²SCAN+rVV10": 2.27, "r²SCAN": 2.29, "PBEsol": 1.78, "LDA": 1.85, "HSE06": 3.08}, "last_filled_and_first_empty_levels'_shifts_from_the_wurtzite_phase_eV": {"HSE06": [0.07, 0.44]}}, "rock salt": {"search": "PET-MAD relaxed 51 starts, of which 51 kept this phase, and r²SCAN+rVV10 refined 3.", "r²SCAN+rVV10": {"a_A": 4.022, "volume_per_cation_site_A3": 16.27, "by_element": {"Al": {"coordination": 5.8, "bond_A": 2.008, "bader_charge_e": 2.54}, "P": {"coordination": 5.6, "bond_A": 1.847, "bader_charge_e": 3.13}, "Li": {"coordination": 5.9, "bond_A": 2.102, "bader_charge_e": 0.88}, "N": {"coordination": 5.7, "bond_A": 1.994, "bader_charge_e": -2.45}}}, "r²SCAN": {"a_A": 4.027}, "PBEsol": {"a_A": 4.032}, "LDA": {"a_A": 3.998}, "gap_eV": {"r²SCAN+rVV10": 2.91, "r²SCAN": 2.92, "PBEsol": 2.31, "LDA": 2.4, "HSE06": 3.68}, "last_filled_and_first_empty_levels'_shifts_from_the_wurtzite_phase_eV": {"HSE06": [-0.23, 0.74]}}, "zinc blende": {"search": "PET-MAD relaxed 51 starts, of which 51 kept this phase, and r²SCAN+rVV10 refined 2.", "r²SCAN+rVV10": {"a_A": 4.348, "volume_per_cation_site_A3": 20.55, "by_element": {"Al": {"coordination": 3.8, "bond_A": 1.879, "bader_charge_e": 2.49}, "P": {"coordination": 3.7, "bond_A": 1.671, "bader_charge_e": 3.43}, "Li": {"coordination": 3.8, "bond_A": 1.993, "bader_charge_e": 0.87}, "N": {"coordination": 3.6, "bond_A": 1.852, "bader_charge_e": -2.44}}}, "r²SCAN": {"a_A": 4.354}, "PBEsol": {"a_A": 4.359}, "LDA": {"a_A": 4.324}, "gap_eV": {"r²SCAN+rVV10": 1.59, "r²SCAN": 1.63, "PBEsol": 1.09, "LDA": 1.1, "HSE06": 2.29}, "last_filled_and_first_empty_levels'_shifts_from_the_wurtzite_phase_eV": {"HSE06": [0.6, 0.18]}}}, "r²SCAN+rVV10_structure_of_the_wurtzite_phase": {"cell_A": [[9.301, 0.0, 0.0], [0.0, 10.74, 0.0], [0.0, 0.0, 9.906]], "fractional_positions": {"Al": "0.9973 0.9975 0.9997; 0.1691 0.2484 0.9969; 0.0040 0.1652 0.2511; 0.1637 0.4111 0.2527; 0.0040 0.9981 0.5039; 0.1708 0.2426 0.5067; 0.9998 0.1668 0.7531; 0.1711 0.4174 0.7451; 0.0007 0.4983 0.9929; 0.1748 0.7502 0.9883; 0.9994 0.6658 0.2536; 0.1730 0.9207 0.2568; 0.0033 0.5052 0.5074; 0.1603 0.7555 0.5099; 0.0013 0.6699 0.7540; 0.1693 0.9173 0.7514; 0.3376 0.9980 0.9926; 0.5020 0.2463 0.0013; 0.3330 0.1644 0.2548; 0.4957 0.4147 0.2172; 0.4929 0.2451 0.5067; 0.3380 0.1637 0.7499; 0.3311 0.5049 0.9958; 0.4978 0.7460 0.9808; 0.5040 0.9320 0.2510; 0.4992 0.7578 0.5056; 0.4995 0.9166 0.7547; 0.8303 0.2521 0.9932; 0.6612 0.1676 0.2540; 0.6609 0.9993 0.5025; 0.8326 0.2434 0.5044; 0.6617 0.1684 0.7536; 0.8318 0.4170 0.7479; 0.6698 0.5005 0.9893; 0.8280 0.7528 0.9935; 0.8276 0.9247 0.2555; 0.6573 0.4978 0.5032; 0.8372 0.7556 0.5062; 0.6661 0.6663 0.7452; 0.8321 0.9196 0.7554", "Li": "0.3337 0.9987 0.5059; 0.5003 0.4183 0.7410; 0.3358 0.6686 0.7446; 0.6680 0.0018 0.9983", "P": "0.3332 0.6558 0.2546; 0.3326 0.4925 0.4999; 0.8381 0.4180 0.2574; 0.6690 0.6616 0.2604", "N": "0.9996 0.9977 0.1933; 0.1654 0.2522 0.1894; 0.0001 0.1698 0.4394; 0.1769 0.4255 0.4407; 0.9997 0.0034 0.6934; 0.1653 0.2510 0.6945; 0.9988 0.1687 0.9467; 0.1690 0.4179 0.9404; 0.9849 0.4923 0.1992; 0.1906 0.7369 0.2006; 0.9976 0.6648 0.4390; 0.1565 0.9087 0.4373; 0.0012 0.5002 0.6934; 0.1563 0.7536 0.6923; 0.0004 0.6657 0.9549; 0.1649 0.9162 0.9479; 0.3337 0.9995 0.1884; 0.4981 0.2468 0.1957; 0.3307 0.1775 0.4369; 0.4822 0.4288 0.4316; 0.3333 0.9990 0.7083; 0.4990 0.2456 0.6900; 0.3340 0.1691 0.9442; 0.4999 0.4213 0.0004; 0.3199 0.5127 0.1985; 0.5035 0.7140 0.2016; 0.3331 0.6504 0.4279; 0.5088 0.9083 0.4313; 0.3243 0.4968 0.6569; 0.5123 0.7531 0.6850; 0.3335 0.6630 0.9470; 0.4956 0.9079 0.9457; 0.6706 0.0069 0.2009; 0.8307 0.2751 0.1976; 0.6656 0.1725 0.4424; 0.8348 0.4183 0.4254; 0.6681 0.0020 0.6922; 0.8355 0.2525 0.6904; 0.6677 0.1806 0.9399; 0.8357 0.4196 0.9401; 0.6890 0.5068 0.2056; 0.8098 0.7399 0.1991; 0.6683 0.6623 0.4255; 0.8337 0.9176 0.4442; 0.6788 0.5046 0.6825; 0.8345 0.7497 0.6927; 0.6681 0.6632 0.9392; 0.8431 0.9106 0.9412"}}, "run_times": ["one phase's search with PET-MAD, and its r²SCAN+rVV10 relaxations in our DFT code, 6 runs (96 atoms): 91 to 216 s each on 8 vCPUs (AMD EPYC 9755, Intel Xeon).", "one route's r²SCAN+rVV10 relaxations and elastic bands in our DFT code, with starts and steps from PET-MAD (96 atoms): 921 s on 8 vCPUs (AMD EPYC 9755).", "r²SCAN+rVV10 single points in our DFT code, with a search for lower electronic states and Bader charges (96 atoms): 391 s on 8 vCPUs (AMD EPYC 9755).", "the phases, bands and saddle relaxed again in r²SCAN, in our DFT code, with steps from PET-MAD (96 atoms): 380 s on 8 vCPUs (AMD EPYC 9755).", "r²SCAN single points in our DFT code, with a search for lower electronic states (96 atoms): 72 s on 8 vCPUs (AMD EPYC 9755).", "the phases, bands and saddle relaxed again in PBEsol, in our DFT code, with steps from PET-MAD (96 atoms): 422 s on 8 vCPUs (AMD EPYC 9755).", "PBEsol single points in our DFT code, with a search for lower electronic states (96 atoms): 66 s on 8 vCPUs (AMD EPYC 9755).", "the phases, bands and saddle relaxed again in LDA, in our DFT code, with steps from PET-MAD (96 atoms): 268 s on 8 vCPUs (AMD EPYC 9755).", "LDA single points in our DFT code, with a search for lower electronic states (96 atoms): 41 s on 8 vCPUs (AMD EPYC 9755).", "HSE06 single points in our DFT code, with a search for lower electronic states (96 atoms): 39 s on one H100."]}